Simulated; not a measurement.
{"formula": "CaGa4O7", "space_group": "C2/c", "property": "point defect", "of": {"defect": "Ga on Ca's site"}, "method": {"name": "r²SCAN supercell at one k-point, searched from several starting structures in PBEsol, corrected for its size, and set against HSE06's band edges", "program": "VASP 6.6.1, with our DFT code for the band edges and the permittivity, and pydefect 0.10.1 for the correction"}, "notes": ["Charges from +1 to −1 were calculated, in a supercell of 96 atoms whose images lie 10.7 Å apart. There, at one mean-value k-point, away from Γ, VASP relaxed eleven defect structures with PBEsol, and then, with r²SCAN, the best at each charge that the defect held. A relaxation stops, often at its first step in the second functional, once it is predicted to gain under 4 meV more in the first or 8 meV in the second, and that gain is counted. One that runs out of steps may have up to 50 meV left. The size correction (after Kumagai and Oba) uses a static permittivity of 7.0 to 15.1 by axis.", "The remaining notes are on the crystal's structure and ground state.", "The gap in r²SCAN is typically 20 to 30% too narrow, by our tests."], "caution": "Some of these results are doubtful; see the notes after them.", "structure": {"cell": {"a": 13.113, "b": 9.119, "c": 5.617, "beta": 104.78}, "sites": [["Ca", "4e", 0, 0.2066, 0.25], ["Ga", "8f", 0.121, 0.4365, 0.7447], ["Ga", "8f", 0.16, 0.0852, 0.8134], ["O", "4e", 0, 0.464, 0.25], ["O", "8f", 0.1136, 0.25, 0.6355], ["O", "8f", 0.1141, 0.0659, 0.0935], ["O", "8f", 0.1929, 0.4384, 0.0801]], "relaxed_in": "r²SCAN", "starting_structure": "a measured one from the Crystallography Open Database"}, "values": {"host_band_gap_eV": 4.48, "stable_charges": [1, 0], "further_charges_may_be_stable": true, "transition_levels": [{"charges": "+1/0", "above_valence_band_eV": null, "below_conduction_band_eV": null}], "formation_energy_with_fermi_level_at_valence_band_top_eV": {"+1": -1.77, "0": null, "-1": 6.46}, "formation_energy_with_fermi_level_in_mid_gap_eV": 0.46, "growth_for_these_energies": {"favours_the_defect": "most", "chemical_potentials_from_elements_at_0_K_eV": {"Ga": -0.18, "Ca": -3.44}, "in_equilibrium_with": ["solid Ga₂O₃ from the Materials Project", "solid GaO from our own calculations"]}, "opposite_growth": {"chemical_potentials_from_elements_at_0_K_eV": {"Ga": -3.58, "Ca": -5.66}, "in_equilibrium_with": ["O₂ gas at 1000 K and 1 bar", "solid CaGa₂O₄ from the Materials Project"], "adds_to_formation_energy_eV": 1.18}, "unpaired_electrons": {"+1": 0, "0": 1}}, "ground_state": {"method": "r²SCAN", "program": "our DFT code", "energy_above_hull_meV_per_atom": 0, "magnetic_order": "none"}, "notes_on_the_results": {"notes": ["Aligned by the mean electrostatic potential, HSE06's valence-band top lies 0.79 eV below r²SCAN's, and its conduction-band bottom 0.38 eV above r²SCAN's, whose gap is 3.30 eV with the supercell's settings. Unless it is said below, a deep level stays put while those edges move, so its depth changes by that edge's shift.", "It isn't known whether the defect can turn negative.", "At a charge of +1, it has 5 O at 2.00 to 2.06 Å, where Ca had 5 O at 2.31 to 2.35 Å. At a charge of 0 the defect has the localised electron. 38% of its orbital is on one Ga, with 14% in all on two O nearby. The Ga's 5 bonds to O, of 2.00 to 2.06 Å, lengthen by between 0.12 and 0.15 Å.", "The following capture's numbers are only for information, and aren't settled, since the energy of one of its two charges isn't. At a charge of 0 the defect can capture a hole from the valence-band top, which frees 3.69 eV. The atoms then move, by 2.4 amu^½ Å in mass-weighted distance, and give 1.02 eV to phonons, so the emission peaks at 2.67 eV. Of that relaxation, 0.33 eV is the correction for the cell's size, mostly for the ions' polarisation beyond it. The motion and its forces are only those within the cell. By the forces that set off that motion, the phonons' mean energy is 62 meV, and so the Huang–Rhys factor is 16. That makes the band 0.59 eV wide at half its height in the cold, and 0.65 eV at 300 K. The two states' parabolas cross 1.7 eV up, which is the classical barrier to capture without light. Any error in HSE06's gap passes into these energies.", "At a charge of −1 the extra electrons spread widely from each of the search's usual starting structures that settled in PBEsol, whose conduction band lies too low. So four distorted starting structures were relaxed again at a k-point where that band lies 0.74 eV higher. The lowest structure that kept those electrons localised was relaxed in r²SCAN at the usual k-point, and kept them there too.", "At a charge of 0 the electron is loosely trapped. In our tests such ones came out up to 1.1 eV deeper than in HSE06, so that charge's energy and levels aren't settled.", "These numbers aren't settled, and are only for information. With the Fermi level at the valence-band top, the formation energy came out at 1.91 eV at a charge of 0. A localised carrier's energy is from an orbital of the distorted cell without it, and moves with its band edge from r²SCAN to HSE06. Counted from the valence-band top, the runs put the level (+1/0) at 3.69 eV.", "O₂ is taken as no richer than at 1000 K and 1 bar, and all else is at 0 K. With the Fermi level less than 1.77 eV above the valence-band top its energy is below zero, so it would form until it had pushed the Fermi level back.", "Only the nearest neighbours are listed, so longer bonds may be left out. HSE06 often makes so wide a gap too narrow, by a few tenths of an eV or, in the widest, by over 2 eV, so levels may lie further from one edge or both than is given, and one just inside the true gap may be missed. The edges' error also passes into the formation energies of charged states, and of those with a shallow or localised carrier."], "on_the_method": {"known_error": "This sort of defect wasn't checked systematically, but donors' levels deeper than 0.1 eV were 0.4 eV from measured ones on average, and anion vacancies' 0.6 eV; formation energies were 0.5 eV off for Schottky and Frenkel pairs, nearly all in halides, and a like calculation of neutral oxygen vacancies was 0.8 eV off."}}, "run_times": {"this_property": ["Our DFT code, r²SCAN single point (24 atoms, 32 k-points): 11 s on 4 vCPUs (Intel Xeon 6975P-C).", "Our DFT code, HSE06 single point with band energies (24 atoms, 24 k-points, bands at 1 k-point): 82 s on 16 vCPUs (AMD EPYC).", "Our DFT code, r²SCAN single point with band energies (24 atoms, 60 k-points, bands at 4 k-points): 18 s on 4 vCPUs (Intel Xeon 6975P-C).", "Our DFT code, r²SCAN DFPT Γ-point phonons, permittivity and Born charges with their ground state (24 atoms, 32 k-points, further k-points of its own for the field's response): 77 s on 16 vCPUs (AMD EPYC).", "pydefect, finite-size charge corrections, 14 runs: 2 to 4 s each on 4 vCPUs, summing to 33 s.", "Its runs, timed or not, include those on the perfect crystal, and any on an element, but not those behind its hull of competing phases."]}}